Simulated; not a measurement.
{"formula": "Ti2V4Al3N3", "space_group": "C2/c", "property": "Bader charges", "method": {"name": "r²SCAN, with Bader's analysis of the density", "program": "our DFT code", "known_error": "In our tests on over 100 crystals, our DFT code's and VASP's mean charges of an element differed by 0.01 e in the median, and by about 0.3 e at most, in perchlorates, where our DFT code's match a calculation with all the electrons."}, "notes": ["A Bader charge is not an oxidation state: in a salt it's usually smaller, and in an alloy it also counts how the atoms share the space.", "Our own script averages the atoms' charges, and gives any maximum of the density on a bond between two like atoms of a non-metal or metalloid to those atoms.", "Electrons between the atoms, as in an electride, count as an atom's unless the density has a maximum there."], "caution": "The crystal's structure or ground state is in some doubt; see the notes after the results.", "structure": {"cell": {"a": 8.686, "b": 5.016, "c": 13.591, "beta": 102.28}, "sites": [["Ti", "8f", 0.0531, 0.0825, 0.9093], ["V", "8f", 0.1118, 0.418, 0.0838], ["V", "8f", 0.2216, 0.4166, 0.4159], ["Al", "4e", 0, 0.5578, 0.25], ["Al", "8f", 0.1795, 0.0978, 0.2499], ["N", "4c", 0.25, 0.25, 0], ["N", "8f", 0.0826, 0.2497, 0.4998]], "relaxed_in": "r²SCAN", "starting_structure": "a calculated one from the Open Quantum Materials Database"}, "values": {"mean_charges_e": {"Ti": 1.4, "V": 0.92, "Al": -0.42, "N": -1.75}, "mean_basin_volumes_Å3": {"Ti": 9.7, "V": 10.9, "Al": 17.3, "N": 10.0}}, "ground_state": {"method": "r²SCAN", "program": "our DFT code", "energy_above_hull_meV_per_atom": 29, "magnetic_order": "antiferromagnetic"}, "notes_on_the_results": {"notes": ["The remaining notes are on the crystal's structure and ground state.", "Only some starts reach its moments, and DFT often gives such a metal moments that the real one lacks, so this one's may not be real."]}, "run_times": {"this_property": ["Our DFT code, r²SCAN single point with Bader charges (48 atoms, 150 k-points, spin-polarised): 2.5 min on 16 vCPUs (AMD EPYC)."]}}